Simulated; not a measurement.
{"formula": "CaRhIr2Ga4", "space_group": "R-3m", "property": "plasma frequency and Fermi velocity", "method": {"name": "r²SCAN", "program": "The DFT code and BoltzTraP2 26.3.1", "known_error": "In our tests on 28 metals, its plasma frequencies missed the measured ones by 13% in the median and were mostly too high, most of all in the magnets Fe and FeSn, at 1.7 and 2.6 times the measured."}, "notes": ["BoltzTraP2 interpolated the bands from 512 irreducible k-points. The sums over the Fermi surface are at 300 K, without spin–orbit coupling. The plasma frequency is Drude's, unscreened. All electrons are taken to have one mean free path λ, which isn't calculated. Correlations that make electrons heavier are left out."], "values": {"plasma_frequency_eV": 3.41, "rms_fermi_velocity_1e5_m_per_s": 4.17, "resistivity_times_mean_free_path_1e-16_ohm_m2": 23.7, "lowest_plasma_frequency_eV": 1.71, "highest_plasma_frequency_eV": 4.0, "resistivity_times_mean_free_path_along_best_axis_1e-16_ohm_m2": 19.1, "resistivity_times_mean_free_path_along_worst_axis_1e-16_ohm_m2": 46.2}, "structure": {"cell": {"a": 4.205, "c": 26.245}, "sites": [["Ca", "3a", 0, 0, 0], ["Rh", "3b", 0, 0, 0.5], ["Ir", "6c", 0, 0, 0.236], ["Ga", "6c", 0, 0, 0.1324], ["Ga", "6c", 0, 0, 0.4032]], "relaxed_in": "r²SCAN", "starting_structure": "a calculated one from the Alexandria database"}, "ground_state": {"method": "r²SCAN", "program": "dft", "energy_above_hull_meV_per_atom": 52, "magnetic_order": "none"}, "notes_on_the_results": {"notes": ["The plasma frequency is 4.00 eV in the ab plane and 1.71 along c, with a root mean square of 3.41. On their own k-mesh, these sums have 0.43 states per eV and atom at the Fermi level.", "The resistivity times λ is 19.1 × 10⁻¹⁶ Ω m² in the ab plane and 46.2 along c, with a harmonic mean of 23.7."]}, "run_times": {"this_property": ["r²SCAN single point with band energies (8 atoms, 392 k-points, bands at 80 k-points): 34 s on 4 vCPUs (Intel Xeon).", "r²SCAN single point with band energies, 4 runs (8 atoms, 392 k-points): from 15 s (bands at 198 k-points) to 36 s (bands at 320 k-points) on 16 vCPUs (Intel Xeon), summing to 85 s.", "BoltzTraP2, band interpolation and Boltzmann transport, 3 runs (8 atoms, 5 bands): from 4 s (80 irreducible k-points) to 6 s (512 irreducible k-points) on 4 vCPUs (AMD EPYC), summing to 15 s.", "Together these used 26 vCPU-minutes."]}}